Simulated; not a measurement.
{"property": "binding of a point defect to a dislocation", "host": "GaAs", "host_structure": "zinc-blende", "dislocation": "90° Shockley partial", "burgers_vector": "1/6⟨112⟩, 2.31 Å long", "line": "⟨110⟩", "glide_plane": "{111}", "core": "Ga core", "form": "glide set, with the double-period reconstruction", "defect": "N in place of As", "series": ["Substitutes for As, and its vacancy, at the 90° Shockley partial (Ga core; double period) in GaAs, by defect", "N in place of As at the dislocations of GaAs, by dislocation"], "definition": "The defect's energy in the perfect crystal less that at its best place found at the core, each over the same cell without it, so that a positive value means attraction. The defect is defined by the atoms added and removed, and may take any shape. The main value has the Fermi level at the middle of each method's own gap, and on each side the charge that HSE06 makes stable there, among those found. The cores' own bands keep their filling.", "cell": "A periodic cell of 576 atoms, 16.0 Å long along the line, has two straight dislocations of opposite sign, joined by a ribbon of intrinsic stacking fault. Each lies 20 Å from the nearest other, and the cell was strained to cancel its mean stress, except along the line. The two cores are chemically unlike, and can carry opposite charges, which shifts each one's electrostatic potential. One dislocation takes the defect.", "method": "Plane-wave PAW DFT in our DFT code, at 0 K, with no vibrations or spin–orbit coupling. Every run has a cutoff of 330 eV (the middle of its fade, and below the program's default for many elements), with our DFT code's larger frozen core for As, and Gaussian smearing of 0.01 eV. r²SCAN relaxed the structures, at its own lattice. The values in HSE06 and a dielectric-dependent r²SCAN hybrid (8.6% exact exchange, which is 1/ε∞ in r²SCAN) are single points on those. Each supercell's energy follows our DFT code's search for lower electronic states, magnetic ones included. The reference is a perfect supercell of 576 atoms with the same length along the line. Forces are under 0.02 eV/Å, at the k-point (¼, ¼, ¼). Charged cells have Kumagai and Oba's correction, with r²SCAN's static permittivity (a mean of 13.7), and the two cells are aligned by the potential at the atoms farthest from the cores. A charge counts only where our own test finds its carriers bound to the defect, and not spread through the cell or along a core. A carrier that only a hybrid's own relaxation would trap is missed.", "search": "At the core the learned potential PET-MAD made 64 relaxations, from unlike sites and from random leaps. At each charge of the main search another learned potential relaxed 44 starts. DFT relaxed 20 structures: the lowest of those and some sites picked for their strain or bonding, and at other charges its own lowest and some with a bond opened. The perfect crystal was searched likewise, with 4 in DFT.", "known_errors": "This kind of calculation missed its small check against measurements. In Si, r²SCAN binds neutral O 44% and neutral B 90% more strongly than measured, and neutral Au 53% more weakly, though measurements average over sites. A weaker check of sites, mostly against images of nitride alloys, passed with 9 of 10: in eight cases in GaN, AlN and diamond (four from one experiment) r²SCAN puts the solute on the observed side of the core, as its size alone would, and in GaN it picks the dislocation that gathers more Al, but not the one that gathers more Mg. Binding energies in other hosts, and the charge levels, are unchecked. In 15 repeats, a cell with 1.8 times the atoms changed r²SCAN's binding by 0.025 eV (3%) on average, and by up to 0.08 eV (20%) for a charged dopant in GaAs. In 5, a longer line changed it by 0.016 eV (1%) on average. In 29 random cases, two searches from different seeds, one twice as wide and neither with exchanges of atoms, gave main values within 0.05 eV in 25. For a vacancy and an interstitial in SiC they differed by 0.6 and 0.7 eV (19 and 66%). In 6 cases the energy at some charge differed by over 0.1 eV, so the other charges and the levels are less sure. On 67 bindings in 14 semiconductors, r²SCAN in VASP differed by 0.024 eV (2%) on average, and at most by 0.18 eV (43%), for Cu in InP. That leaves out five in which VASP ended in another spin state, and those in which it gave no value. In 58 tests of r²SCAN, PBEsol and RPBE on small cells, these settings gave forces within 0.5% of those at 600 eV with the default cores.", "charge": {"at_the_core": 0, "in_the_perfect_crystal": 0}, "binding_energy_eV": {"r²SCAN": 0.59, "HSE06": 0.62, "dielectric-dependent r²SCAN hybrid": 0.62}, "by_charge": {"+2": {"r²SCAN at the core": "4 Ga at 2.01–2.09 Å, 0.0 μB, but not stable while the clean core is neutral, so the core itself may hold these carriers", "r²SCAN in the perfect crystal": "leaves holes in a band"}, "+1": {"r²SCAN at the core": "4 Ga at 2.01–2.09 Å, 1.0 μB, but not stable while the clean core is neutral, so the core itself may hold these carriers", "r²SCAN in the perfect crystal": "not calculated"}, "0": {"r²SCAN at the core": "4 Ga at 2.02–2.10 Å, 0.0 μB", "r²SCAN in the perfect crystal": "4 Ga at 2.07 Å, 0.0 μB", "binding_eV": {"r²SCAN": 0.59, "HSE06": 0.62}}, "−1": {"r²SCAN at the core": "not calculated", "r²SCAN in the perfect crystal": "4 Ga at 2.06 Å, 1.0 μB, and metastable, as freeing carriers to a band gains 0.38 eV"}, "−2": {"r²SCAN at the core": "changes the other dislocation's bonds, probably by passing carriers to it", "r²SCAN in the perfect crystal": "4 Ga at 2.05 Å, 0.0 μB, and metastable, as freeing carriers to a band gains 0.89 eV"}}, "charge_levels": {"about": "Transitions between the charges that count, in eV above the perfect crystal's valence edge, so with no shallow, hydrogen-like ones. HSE06 has only the charges that r²SCAN makes stable in or near its gap, at the core or in the crystal. The core's are given only within the window in which the clean core stays neutral, as judged by the clean array's bands and by opening a bond to trap two carriers. Here it's narrowed by a deeper trap, which separate runs found by relaxing a guest's charged form without the guest.", "r²SCAN": {"crystal's_gap": 0.96, "in_the_perfect_crystal": "none found", "window": [0.25, 0.82], "at_the_core": "none found", "binding_eV_with_the_Fermi_level_at_the_window's_ends": [0.59, 0.59]}, "HSE06": {"crystal's_gap": 1.36, "in_the_perfect_crystal": "none found", "window": [0.48, 1.19], "at_the_core": "none found", "binding_eV_with_the_Fermi_level_at_the_window's_ends": [0.62, 0.62]}}, "by_place": {"about": "r²SCAN's binding at each unlike place that it relaxed, with the charge 0 there and in the perfect crystal.", "columns": ["x from the core's middle (Å)", "y", "the clean site's volume (% over the crystal's)", "nearest atoms", "binding (eV)"], "rows": [[-3.4, 3.0, -2.4, "4 Ga at 2.02–2.10 Å", 0.59], [3.3, 3.0, -3.4, "4 Ga at 2.00–2.08 Å", 0.58], [-4.2, -0.4, -2.8, "4 Ga at 2.01–2.08 Å", 0.45], [0.8, -0.3, 2.0, "4 Ga at 2.02–2.17 Å", 0.08], [-10.5, -10.2, 0.2, "4 Ga at 2.07 Å", -0.02, "between the dislocations"], [-3.0, -3.8, 8.1, "3 Ga at 1.93–1.94 Å", -0.69]]}, "structures_in_r²SCAN": {"about": "Of the main states. Atoms are given in Å from the guest, with z along the line, and at the core y normal to {111}. The crystal's nearest neighbours are 2.45 Å apart. A Löwdin charge depends on its basis, and suits only a comparison of the two places.", "clean_core": {"period_ang": 8.02, "in_8.02_ang_of_line": {"rings_of_3_4_5_or_7_atoms": {"5": 4, "7": 8}, "atoms_without_their_four_usual_neighbours": {"Ga bonded to 3 As and 1 Ga": 4}}, "shortest_and_longest_bonds_ang": {"Ga–As": [2.4, 2.6], "Ga–Ga": [2.47, 2.47]}, "least_and_greatest_bond_angle_deg": [92, 136]}, "at_the_core": {"ang_from_the_core's_middle": 4.6, "side": "the extra half-plane's (compressed)", "clean_site's_Voronoi_volume_percent_over_the_crystal's": -2.4, "clean_site's_neighbours": {"Ga": 4}, "nearest_atoms": "4 Ga at 2.02–2.10 Å", "ang_off_its_site": 0.08, "host_atoms_that_moved_over_0.3_bonds": 0, "Lowdin_charge_e": -0.73, "moment_added_to_the_cell_muB": 0.0, "atoms": ["N 0.00 0.00 0.00", "Ga -0.95 0.59 1.68", "Ga -0.93 0.57 -1.69", "Ga 1.92 0.66 -0.07", "Ga 0.40 -2.05 0.22", "As 3.25 -0.05 1.87", "Ga 2.64 -2.35 1.28", "As -0.60 -3.29 -1.79", "As 2.16 3.12 -0.08", "As -1.17 3.05 1.94", "As -3.27 -0.17 -1.94", "As -1.17 3.04 -1.98", "As -3.29 -0.17 1.93", "As 3.24 -0.14 -2.06", "As 0.00 -0.17 3.88", "As 0.00 -0.17 -3.91", "As -0.86 -3.35 1.99"]}, "in_the_perfect_crystal": {"nearest_atoms": "4 Ga at 2.07 Å", "ang_off_its_site": 0.0, "host_atoms_that_moved_over_0.3_bonds": 0, "Lowdin_charge_e": -0.71, "moment_added_to_the_cell_muB": 0.0, "relaxation_volume_from_the_cell's_pressure_ang3": -29.3, "atoms": ["N 0.00 0.00 0.00", "Ga 0.00 -2.07 0.00", "Ga 1.95 0.69 0.00", "Ga -0.97 0.69 1.69", "Ga -0.97 0.69 -1.69", "As 3.37 0.00 -1.95", "As 3.37 0.00 1.95", "As 1.12 -3.17 -1.95", "As 1.12 -3.17 1.95", "As -1.12 3.18 -1.95", "As -1.12 3.18 1.95", "As 2.24 3.18 0.00", "As -3.37 0.00 1.95", "As -3.37 0.00 -1.95", "As -2.25 -3.18 0.00", "As 0.00 0.00 3.91", "As 0.00 0.00 -3.91"]}}, "run_times": ["r²SCAN relaxation of the host alone in the dipole's cell, with a search for lower electronic states, in our DFT code (576 atoms): 49 s on one H100.", "a search of a defect's sites and shapes, with the learned potential PET-MAD, 2 runs (576 atoms): 268 to 354 s each on 16 vCPUs (AMD EPYC).", "r²SCAN relaxation of the defect in the dipole's cell, with a search for lower electronic states, in our DFT code, 20 runs (576 atoms): 49 to 375 s each on one H100.", "relaxations with a learned potential, and not DFT, 8 runs (576 atoms): 4 to 17 s each on one shared H100.", "r²SCAN relaxation of the host after the guest has left, in the dipole's cell, with a search for lower electronic states, in our DFT code (576 atoms): 97 s on one H100.", "HSE06 single point of the defect in the dipole's cell, with a search for lower electronic states, in our DFT code, 2 runs (576 atoms): 105 to 111 s each on one H100.", "HSE06 single point of the host alone in the dipole's cell, with a search for lower electronic states, in our DFT code (576 atoms): 87 s on one H200.", "r²SCAN relaxation of carriers that the clean core traps, in the dipole's cell, with a search for lower electronic states, in our DFT code, 2 runs (576 atoms): 49 to 93 s each on one H200.", "HSE06 single point of carriers that the clean core traps, in the dipole's cell, with a search for lower electronic states, in our DFT code (576 atoms): 87 s on one H200.", "dielectric-dependent r²SCAN hybrid single point of the defect in the dipole's cell, with a search for lower electronic states, in our DFT code (576 atoms): 135 s on one H100.", "dielectric-dependent r²SCAN hybrid single point of the host alone in the dipole's cell, with a search for lower electronic states, in our DFT code (576 atoms): 120 s on one H200.", "r²SCAN relaxation of the host alone in the perfect supercell, with a search for lower electronic states, in our DFT code (576 atoms): 41 s on one H100.", "r²SCAN relaxation of the defect in the perfect supercell, with a search for lower electronic states, in our DFT code, 4 runs (576 atoms): 47 to 74 s each on one H100.", "HSE06 single point of the defect in the perfect supercell, with a search for lower electronic states, in our DFT code, 2 runs (576 atoms): 106 to 119 s each on one H100.", "HSE06 single point of the host alone in the perfect supercell, with a search for lower electronic states, in our DFT code (576 atoms): 87 s on one H200.", "dielectric-dependent r²SCAN hybrid single point of the defect in the perfect supercell, with a search for lower electronic states, in our DFT code (576 atoms): 128 s on one H100.", "dielectric-dependent r²SCAN hybrid single point of the host alone in the perfect supercell, with a search for lower electronic states, in our DFT code (576 atoms): 114 s on one H200."]}